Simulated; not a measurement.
{"formula": "CuAu5Si", "space_group": "P4/mmm", "property": "plasma frequency and Fermi velocity", "method": {"name": "r²SCAN", "program": "The DFT code and BoltzTraP2 26.3.1", "known_error": "In our tests on 28 metals, its plasma frequencies missed the measured ones by 13% in the median and were mostly too high, most of all in the magnets Fe and FeSn, at 1.7 and 2.6 times the measured."}, "notes": ["BoltzTraP2 interpolated the bands from 168 irreducible k-points. The sums over the Fermi surface are at 300 K, without spin–orbit coupling. The plasma frequency is Drude's, unscreened. All electrons are taken to have one mean free path λ, which isn't calculated. Correlations that make electrons heavier are left out."], "structure": {"cell": {"a": 4.145, "c": 6.859}, "sites": [["Cu", "1a", 0, 0, 0], ["Au", "1c", 0.5, 0.5, 0], ["Au", "4i", 0, 0.5, 0.2837], ["Si", "1d", 0.5, 0.5, 0.5]], "relaxed_in": "r²SCAN", "starting_structure": "a calculated one from the Open Quantum Materials Database"}, "values": {"plasma_frequency_eV": 7.11, "rms_fermi_velocity_1e5_m_per_s": 10.5, "resistivity_times_mean_free_path_1e-16_ohm_m2": 10.9, "lowest_plasma_frequency_eV": 7.08, "highest_plasma_frequency_eV": 7.18, "resistivity_times_mean_free_path_along_best_axis_1e-16_ohm_m2": 10.8, "resistivity_times_mean_free_path_along_worst_axis_1e-16_ohm_m2": 10.9}, "ground_state": {"method": "r²SCAN", "program": "dft", "energy_above_hull_meV_per_atom": 33, "magnetic_order": "none"}, "notes_on_the_results": {"notes": ["The plasma frequency is 7.08 eV in the ab plane and 7.18 along c, with a root mean square of 7.11. On their own k-mesh, these sums have 0.29 states per eV and atom at the Fermi level.", "The resistivity times λ is 10.8 × 10⁻¹⁶ Ω m² in the ab plane and 10.9 along c, with a harmonic mean of 10.9."]}, "run_times": {"this_property": ["r²SCAN single point with band energies, 2 runs (7 atoms, 384 k-points): 14 s (bands at 75 k-points) and 14 s (bands at 168 k-points) on 4 vCPUs (AMD EPYC).", "r²SCAN single point with band energies (7 atoms, 384 k-points, bands at 320 k-points): 13 s on 16 vCPUs (AMD EPYC).", "BoltzTraP2, band interpolation and Boltzmann transport, 2 runs (7 atoms, 6 bands): 11 s (168 irreducible k-points) and 13 s (75 irreducible k-points) on 4 vCPUs (AMD EPYC).", "Together these used 6.9 vCPU-minutes."]}}